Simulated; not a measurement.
{"formula": "Rb3MnF5", "space_group": "I4/mcm", "property": "vacancy", "of": {"defect": "Rb vacancy", "charge": 0}, "method": {"name": "r²SCAN+U (U = 1.7 eV on Mn) supercell, relaxed in a fixed cell", "program": "dft", "known_error": ""}, "notes": ["Only the neutral defect was calculated, though in a crystal with a gap a charged one may cost less.", "An element's sites are numbered in the order in which the structure lists them.", "The remaining notes are on the crystal's structure and ground state.", "In our tests on five chlorides and bromides, the gap in r²SCAN with a U was up to 1.5 eV too narrow. We have tested no fluoride, whose gap may be several eV too narrow.", "r²SCAN+U can choose the wrong magnetic order, or give one to a crystal that really has none."], "values": {"formation_energy_with_its_atom_put_in_its_element_eV": null, "element_as": null, "change_of_net_moment_muB": null}, "structure": {"cell": {"a": 7.451, "c": 12.648}, "sites": [["Rb", "4a", 0, 0, 0.25], ["Rb", "8h", 0.1715, 0.6715, 0], ["Mn", "4b", 0, 0.5, 0.25], ["F", "4c", 0, 0, 0], ["F", "16l", 0.1462, 0.6462, 0.3473]], "relaxed_in": "r²SCAN+U (U = 1.7 eV on Mn)", "starting_structure": "a calculated one from the Open Quantum Materials Database"}, "ground_state": {"method": "r²SCAN+U", "program": "dft", "energy_above_hull_meV_per_atom": 84, "magnetic_order": "antiferromagnetic"}, "notes_on_the_results": {"notes": ["Its energy isn't settled. Of the 49 atoms over 5.1 Å away, it moves 2 by more than the 0.5 Å that is allowed. The largest such move is F's 0.72 Å, so the supercell may be too small for it, or the crystal unstable. In a supercell of 72 atoms that repeats every 10.5 Å, the calculation gave 4.17 eV for the vacancy on Rb1, against bcc Rb (space group Im-3m). The cell's net moment changed by 1.00 μB. A lone vacancy's energy in this crystal may be very different, so nothing here counts as a value. A learned potential (PET-OMat) gave DFT its first guess."]}, "run_times": {"this_property": ["The learned potential PET-OMat, relaxations of a supercell with a vacancy (71 atoms, 2 defect positions): 97 s on 16 vCPUs (AMD EPYC).", "r²SCAN+U relaxation in a fixed cell, 7 runs (4 k-points, spin-polarised): from 69 s (71 atoms, 9 steps) to 4.6 min (71 atoms, 22 steps) on 16 vCPUs (Intel Xeon), summing to 21 min.", "r²SCAN+U single point, 2 runs (18 atoms, spin-polarised): 22 s (16 k-points) and 68 s (108 k-points) on 4 vCPUs (Intel Xeon).", "r²SCAN+U single point, 2 runs (3×3×3 k-mesh, spin-polarised): 61 s (72 atoms) and 2.9 min (71 atoms) on 16 vCPUs.", "Together these used 7.2 vCPU-hours.", "Its runs, timed or not, include those on the perfect crystal, but not any shared ones behind its element's energy."]}}